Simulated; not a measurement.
{"formula": "Ba4ZnTiTa2O12", "space_group": "P4/mmm", "property": "effective masses", "method": {"name": "r²SCAN without spin–orbit coupling or phonons, as the bare bands' conductivity masses, averaged over each edge's carriers at 300 K", "program": "The DFT code and BoltzTraP2 26.3.1"}, "notes": ["A carrier's mass is the harmonic mean over directions.", "The distance to the next band is the least at one k-point, among the states within 0.1 eV of the edge.", "Spin–orbit coupling on its heavy atoms can change the masses markedly.", "Values are capped at 50 mₑ. A heavier mass is only rough, and the interpolation's noise can make it far too light.", "The calculated cell is nearly 2 copies of a smaller one. That folds the bands, so the next band can be the same one, brought from another wavevector.", "The remaining notes are on the crystal's structure and ground state.", "The gap in r²SCAN is typically 20 to 30% too narrow, by our tests."], "caution": "Some of these results are doubtful; see the notes after them.", "structure": {"cell": {"a": 5.744, "c": 8.15}, "sites": [["Ba", "4i", 0, 0.5, 0.2412], ["Zn", "1a", 0, 0, 0], ["Ti", "1d", 0.5, 0.5, 0.5], ["Ta", "1b", 0, 0, 0.5], ["Ta", "1c", 0.5, 0.5, 0], ["O", "2g", 0, 0, 0.2627], ["O", "2h", 0.5, 0.5, 0.2555], ["O", "4j", 0.2591, 0.2591, 0], ["O", "4k", 0.2522, 0.2522, 0.5]], "relaxed_in": "r²SCAN", "starting_structure": "a calculated one from the Materials Project"}, "values": {"electron_mass_mₑ": 0.65, "electron_masses_by_direction_mₑ": {"in the ab plane": 0.43, "along c": "over 50"}, "electron_density_of_states_mass_mₑ": 1.7, "effective_density_of_conduction_states_at_300_K_per_cm3": 5.4e+19, "distance_to_the_next_conduction_band_eV": 0.72, "hole_mass_mₑ": 0.84, "hole_masses_by_direction_mₑ": {"in the ab plane": 0.57, "along c": 16}, "hole_density_of_states_mass_mₑ": 3.0, "effective_density_of_valence_states_at_300_K_per_cm3": 1.3e+20, "distance_to_the_next_valence_band_eV": 0.07}, "ground_state": {"method": "r²SCAN", "program": "dft", "energy_above_hull_meV_per_atom": 18, "magnetic_order": "none"}, "notes_on_the_results": {"notes": ["Electrons: 0.43 mₑ in the ab plane and 6800 along c, with a harmonic mean of 0.65. Their density-of-states mass, with all bands and valleys, is 1.67 mₑ. At the edge's own wavevector, the next band lies 0.82 eV higher. Among the states within 0.1 eV of the edge, that vertical distance falls to about 0.72 eV.", "The gap of these bands, 1.66 eV, is well under HSE06's with spin–orbit coupling, 2.82, so their edges may be other states than the real ones, or have other shapes.", "The remaining notes are on the crystal's structure and ground state.", "Another structure of this formula, one from the Materials Project in space group I4_1/amd, lies 10 meV per atom below the crystal."], "on_the_method": {"known_error": "These bands' gap is far from HSE06's, which our tests don't cover, and a light band's mass can then be off by a factor of two or more."}}, "run_times": {"this_property": ["r²SCAN single point with band energies (20 atoms, 36 k-points, bands at 30 k-points): 18 s on 4 vCPUs (AMD EPYC).", "r²SCAN single point with band energies, 5 runs (20 atoms, 36 k-points): from 7 s (bands at 46 k-points) to 24 s (bands at 320 k-points) on 16 vCPUs (AMD EPYC), summing to 75 s.", "BoltzTraP2, band interpolation and Boltzmann transport (20 atoms, 3 bands, 482 irreducible k-points): 17 s on 4 vCPUs (AMD EPYC).", "Together these used 22 vCPU-minutes."]}}